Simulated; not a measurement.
{"reaction": "Ti(CH2tBu)Cl3 → TiCl3 + CH2tBu", "what": "Loss of CH2tBu from trichloro(neopentyl)titanium as a radical, in the gas", "ligands": {"CH2tBu": "neopentyl"}, "about": "Each species is calculated as one uncharged molecule in vacuum, in its lowest form found, whatever its form in a real solid, liquid or vapour. Molecules are chosen to fill series, and some have never been made.", "series": ["Loss of CH2tBu from M(CH2tBu)Cl3 as a radical, in the gas", "Loss of X from TiCl3X as a radical, in the gas"], "method": {"program": "The DFT code, in Gaussian basis sets, with all electrons and scalar relativity (X2C).", "structures": "Shapes, conformers and spins were searched with the learned potential OrbMol-v2. The lowest few of each spin were then relaxed in PBE0-D3(BJ), which also gave the harmonic vibrations. That used x2c-TZVPPall on C and H, and the energies' basis on other atoms.", "energies": "Single points on those structures, each with a search for lower electronic states, in x2c-TZVPPall (quadruple zeta from K on) with added diffuse functions, and with no counterpoise correction. Open shells are unrestricted, and so is a singlet where that lowers it. Each species has the spin that is lowest in ωB97M-V, which is the main method. ωB97M(2) is a double hybrid. Its second-order term can fail badly for a partly filled d shell, above all in the first row.", "CCSD(T)": "On restricted Hartree–Fock orbitals, in x2c-TZVPPall, plus MP2's change on going to x2c-QZVPPall with added diffuse functions. Hf to Hg instead have cc-pwCVTZ-PP and cc-pwCVQZ-PP, with core potentials. The valence is correlated, with any shells just under it, and the rest is frozen. It isn't extrapolated to a complete basis.", "thermal_terms": "An ideal gas at 1 bar, of rigid rotors with PBE0-D3(BJ)'s unscaled harmonic vibrations. The entropy of modes under about 100 cm⁻¹ is damped by Grimme's formula. Only one conformer counts, so entropies and free energies of floppy molecules are rough. All the methods share these terms, and the spin–orbit shift.", "charges_and_bond_orders": "Intrinsic charges and spin populations come from the DFT code's own form of intrinsic atomic orbitals, and bond orders are Wiberg–Mayer indices in similar orbitals.", "spin_orbit_coupling": "Only degenerate radicals' first-order lowering is counted, from their PBE0 orbitals, or for a free atom from the DFT code's built-in PBE atom."}, "check_against_measurements": "On 30 measured transition metals' bond enthalpies (nearly all to F, Cl or methyl, and none of them to Zr or Hf), ωB97M-V is off by a mean of 18 kJ/mol (4.8%), and passes the marks that were set beforehand. Its changes between like molecules are 23% off, and 47 of the 49 clear ones have the right sign. The other methods' mean errors are PBE0-D3(BJ) 3.7%, r²SCAN-D4 6.2%, ωB97M(2) 5.3%, CCSD(T) 3.8% on 25. CCSD(T)'s leaves out 1 case with a free Cu atom or opposed spins, withheld by a rule made after this check showed that such values can be far off.", "check_of_the_search": "Of 139 random reactions that were searched again, with 2.5 times the effort and other random starts, 0 of 263 species and 2 of 32 saddles came out over 4 kJ/mol lower. The largest fall in a barrier was 41 kJ/mol (13%). The reaction enthalpies moved by a mean of 0.1 kJ/mol (0.04%). That leaves out 1 whose repeat hadn't ended.", "doubts": ["Some of these results are doubtful; see the notes after them."], "products_less_reactants": {"enthalpy_at_298_K_kJ_per_mol": {"ωB97M-V": 197.0, "PBE0-D3(BJ)": 201.9, "r²SCAN-D4": 213.8, "ωB97M(2)": 217.5, "CCSD(T)": 223.6}, "agreement": "The 5 values agree on its sign. They span 27 kJ/mol, or 13% of ωB97M-V's.", "its_parts_kJ_per_mol": {"ωB97M-V electronic energy": 205.9, "spin–orbit shift": 0.0, "PBE0-D3(BJ) zero-point energy": -10.7, "heating to 298 K": 1.8}, "PBE0-D3(BJ)_entropy_at_298_K_J_per_mol_K": 189, "ωB97M-V_Gibbs_energy_at_1_bar_kJ_per_mol": {"298 K": 141, "500 K": 101, "700 K": 62}, "D3(BJ)_dispersion's_part_of_PBE0's_value_kJ_per_mol": 22.5}, "the_broken_bond_in_PBE0-D3(BJ)": {"ligand": "CH2tBu", "distances_Å": {"Ti–C": 2.022}, "bond_order": 0.94, "relaxed_force_constant_N_per_m": 194, "ligand's_intrinsic_charge_e": -0.19, "ligand's_Bader_charge_e": -0.3, "electronic_energy_to_part_the_unrelaxed_fragments_kJ_per_mol": 259, "their_relaxation_afterwards_kJ_per_mol": {"the rest": -19, "the ligand": -29}}, "ceilings_on_the_rate": {"method": "A rough ceiling, as no path was searched: the equilibrium constant, times the rate at which the two products would rejoin if every collision of hard spheres 5 Å across did so, and at most kT/h. A barrier to rejoining, a change of spin or the need to line up makes the real rate lower, perhaps by powers of ten. It's the forward rate alone, in the high-pressure limit, so a small molecule at a reactor's pressure can be far slower, and a surface far faster. The rates aren't checked against measurements, and an error of 10 kJ/mol changes one 8-fold at 300 °C. The methods share their entropies, whose error can be tenfold too, and isn't in the spread.", "200 °C": {"log10_of_the_rate_per_s": {"ωB97M-V": -2.0, "PBE0-D3(BJ)": -2.5, "r²SCAN-D4": -3.8, "ωB97M(2)": -4.2, "CCSD(T)": -4.9}, "spread_across_methods_in_powers_of_ten": 2.9, "in_ωB97M-V": {"set_by": "the products' parting", "ΔH_kJ_per_mol": 196, "log10_of_the_prefactor_of_exp(−ΔH/RT)_per_s": 19.6}}, "300 °C": {"log10_of_the_rate_per_s": {"ωB97M-V": 1.8, "PBE0-D3(BJ)": 1.4, "r²SCAN-D4": 0.3, "ωB97M(2)": 0.0, "CCSD(T)": -0.6}, "spread_across_methods_in_powers_of_ten": 2.4, "in_ωB97M-V": {"set_by": "the products' parting", "ΔH_kJ_per_mol": 195, "log10_of_the_prefactor_of_exp(−ΔH/RT)_per_s": 19.6}}, "400 °C": {"log10_of_the_rate_per_s": {"ωB97M-V": 4.5, "PBE0-D3(BJ)": 4.1, "r²SCAN-D4": 3.2, "ωB97M(2)": 2.9, "CCSD(T)": 2.4}, "spread_across_methods_in_powers_of_ten": 2.1, "in_ωB97M-V": {"set_by": "the products' parting", "ΔH_kJ_per_mol": 193, "log10_of_the_prefactor_of_exp(−ΔH/RT)_per_s": 19.5}}}, "species": [{"species": "Ti(CH2tBu)Cl3", "name": "trichloro(neopentyl)titanium", "formula": "C5H11Cl3Ti", "spin": "singlet", "starts_relaxed": {"by the learned potential": 24, "by DFT, until clearly higher": 2}, "in_PBE0-D3(BJ)": {"bonds_to_the_centre": [{"ligand": "CH2tBu", "count": 1, "distances_Å": {"Ti–C": 2.022}, "bond_order": 0.94, "relaxed_force_constant_N_per_m": 194, "ligand's_intrinsic_charge_e": -0.19}, {"ligand": "Cl", "count": 3, "distances_Å": {"Ti–Cl": 2.181}, "bond_order": 1.02, "relaxed_force_constant_N_per_m": 248, "ligand's_intrinsic_charge_e": -0.34}], "angles_degrees": {"C–Ti–Cl": [104, 107, 108], "Cl–Ti–Cl": [112, 113]}, "centre's_charge_e": {"intrinsic": 1.24, "Bader": 2.0}, "dipole_moment_D": 2.45, "highest_filled_level_eV": -8.15, "orbital_gap_eV": 5.19, "zero_point_energy_kJ_per_mol": 400.0, "entropy_at_298_K_J_per_mol_K": 483, "strongest_harmonic_infrared_bands_[cm⁻¹,km/mol]": [[478, 78], [498, 126], [538, 52], [562, 52], [3122, 72]], "atoms_Å": "Ti 0.000 0.000 0.000; C -2.746 1.920 2.873; C -1.348 1.436 2.482; C -0.338 2.536 2.789; C -1.010 0.185 3.290; C -1.356 1.136 0.980; H -3.495 1.146 2.689; H -2.777 2.175 3.936; H -3.028 2.808 2.304; H -0.575 3.450 2.239; H 0.677 2.236 2.526; H -0.353 2.774 3.855; H -1.078 0.397 4.359; H -1.695 -0.633 3.062; H 0.008 -0.160 3.087; H -2.246 0.548 0.695; H -1.378 2.058 0.384; Cl 1.994 0.619 0.629; Cl -0.377 0.441 -2.107; Cl -0.447 -2.080 0.496"}}, {"species": "TiCl3", "name": "titanium trichloride", "formula": "Cl3Ti", "spin": "doublet", "⟨S²⟩_in_ωB97M-V": 0.753, "starts_relaxed": {"by the learned potential": 16, "by DFT, until clearly higher": 5}, "in_PBE0-D3(BJ)": {"bonds_to_the_centre": [{"ligand": "Cl", "count": 3, "distances_Å": {"Ti–Cl": 2.19}, "bond_order": 0.99, "relaxed_force_constant_N_per_m": 248, "ligand's_intrinsic_charge_e": -0.4}], "angles_degrees": {"Cl–Ti–Cl": [120]}, "centre's_charge_e": {"intrinsic": 1.18, "Bader": 1.81}, "centre's_intrinsic_spin_population": 1.08, "dipole_moment_D": 0.0, "highest_filled_level_eV": -7.67, "orbital_gap_eV": 4.49, "zero_point_energy_kJ_per_mol": 9.9, "entropy_at_298_K_J_per_mol_K": 333, "strongest_harmonic_infrared_bands_[cm⁻¹,km/mol]": [[503, 340]], "atoms_Å": "Ti 0.000 0.000 0.000; Cl 0.498 -2.129 0.122; Cl -1.982 0.623 -0.694; Cl 1.484 1.506 0.572"}}, {"species": "CH2tBu", "name": "neopentyl radical", "formula": "C5H11", "smiles": "[CH2]C(C)(C)C", "spin": "doublet", "⟨S²⟩_in_ωB97M-V": 0.753}], "notes_on_the_results": {"doubts": ["ωB97M-V's reaction energy is 27 kJ/mol below CCSD(T)'s 232 (both electronic), so the main value is unsure."]}, "run_times": ["search over shapes, conformers and spins, with the learned potential OrbMol-v2, 3 runs (4 to 20 atoms): 17 to 82 s each on 4 vCPUs (AMD EPYC).", "PBE0-D3(BJ) relaxations and vibrations, in the DFT code (20 atoms): 428 s on 8 vCPUs (AMD EPYC).", "single points in four functionals, with PBE0's charges and bond orders, in the DFT code (20 atoms): 464 s on 8 vCPUs (AMD EPYC).", "PBE0-D3(BJ) relaxations and vibrations, in the DFT code, 2 runs (4 to 16 atoms): 80 to 280 s each on 4 vCPUs (AMD EPYC).", "single points in four functionals, with PBE0's charges and bond orders, in the DFT code, 2 runs (4 to 16 atoms): 59 to 75 s each on 4 vCPUs (AMD EPYC).", "CCSD(T) in a triple-zeta basis, and MP2 in a quadruple-zeta one, in the DFT code (20 atoms): 849 s on 32 vCPUs (Intel Xeon).", "CCSD(T) in a triple-zeta basis, and MP2 in a quadruple-zeta one, in the DFT code (4 atoms): 104 s on 8 vCPUs (AMD EPYC).", "CCSD(T) in a triple-zeta basis, and MP2 in a quadruple-zeta one, in the DFT code (16 atoms): 175 s on 16 vCPUs (AMD EPYC).", "PBE0-D3(BJ) single points of the two unrelaxed fragments, in the DFT code (4 atoms): 15 s on 8 vCPUs (AMD EPYC)."]}